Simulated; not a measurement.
{"formula": "Ba2Ni3Si5", "space_group": "Ibam", "property": "relaxed structure and formation energy", "method": {"name": "r²SCAN", "program": "dft", "known_error": "On alloys and other crystals with few anions or none in our tests, it missed measured formation enthalpies by 0.05 eV per atom and volumes by 1.5% on average. Its competing phases and elements may have used any of our builds. Put on one zero, their energies agreed within 0.13 meV per atom in nine of ten, but about one magnetic run in fifty ended in another state."}, "notes": ["The hull is built from a list of measured and predicted phases of these elements, in the same method. Most of those were relaxed by a learned potential and then loosely by DFT, which in a few left the potential's cell as it was.", "In our tests the cohesive energies of 22 transition metals missed by 0.4 eV per atom on average, and a compound carries its elements' errors in proportion.", "The states at the Fermi level are averaged over about 0.1 eV.", "A label such as Ni1 counts that element's sites, in the structure's order.", "The formation energy is relative to bcc Ba, ferromagnetic fcc Ni and diamond Si.", "Our list of phases has no other structure of this formula, so none was compared."], "caution": "Some of these results are doubtful; see the notes after them.", "values": {"formation_energy_eV_per_atom": -0.43, "energy_above_hull_meV_per_atom": 120, "cohesive_energy_eV_per_atom": 4.57, "band_gap_eV": 0.0, "states_at_fermi_level_per_eV_per_atom": 0.4, "unenhanced_sommerfeld_coefficient_mJ_per_K2_per_mol_of_atoms": 0.94, "density_g_per_cm3": 4.93, "volume_Å3_per_atom": 19.92, "magnetic_order": "none", "dimensions_of_bonding": 3, "is_polar": false, "nearest_neighbours_Å": {"Ni–Si": 2.28, "Ba–Si": 3.29}, "neighbours": {"Ba": "10 Si at 3.29 to 3.84 Å, 7 Ni (3 at 3.30 to 3.49 and 4 at 4.00 to 4.21 Å) and 2 Ba at 3.84 Å [2 more Ba at 4.21 Å]", "Ni1": "6 Si (4 at 2.30 and 2 at 2.43 Å) and 2 Ni at 2.58 Å", "Ni2": "4 Si (2 at 2.28 and 2 at 2.30 Å), 2 Ni at 2.75 Å and 4 Ba (1 at 3.30, 2 at 3.49 and 1 at 4.00 Å) [1 more Si at 3.79 Å]", "Si1": "4 Ni at 2.30 Å, 2 Si at 2.58 Å and 4 Ba at 3.51 Å", "Si2": "3 Ni (2 at 2.28 and 1 at 2.43 Å) and 4 Si (2 at 2.46 and 2 at 2.58 Å)", "Si3": "2 Ni at 2.30 Å, 2 Si at 2.46 Å and 4 Ba (2 at 3.29, 1 at 3.35 and 1 at 3.58 Å) [2 more Si at 3.34 Å]"}, "lowest_mixture_of_other_formulas": [{"formula": "BaNiSi2", "space_group": "Pmmn", "share_of_atoms": 0.8, "formation_energy_eV_per_atom": -0.57, "structure_is_from": "Alexandria"}, {"formula": "NiSi", "space_group": "Pnma", "share_of_atoms": 0.2, "formation_energy_eV_per_atom": -0.475, "structure_is_from": "the Materials Project"}], "energy_above_that_mixture_meV_per_atom": 120}, "structure": {"cell": {"a": 12.703, "b": 12.172, "c": 5.153}, "sites": [["Ba", "8j", 0.2217, 0.3635, 0], ["Ni", "4a", 0, 0, 0.25], ["Ni", "8j", 0.0374, 0.6513, 0], ["Si", "4b", 0.5, 0, 0.25], ["Si", "8g", 0, 0.1996, 0.25], ["Si", "8j", 0.1248, 0.0872, 0]], "relaxed_in": "r²SCAN", "before_relaxation": {"source": "a guess, made by putting other elements into a known structure and scaling its cell", "space_group": "Ibam", "cell": {"a": 10.233, "b": 11.934, "c": 5.92}, "sites": [["Ba", "8j", 0.2416, 0.3703, 0], ["Ni", "4a", 0, 0, 0.25], ["Ni", "8j", 0.1138, 0.6302, 0], ["Si", "4b", 0.5, 0, 0.25], ["Si", "8g", 0, 0.2418, 0.25], ["Si", "8j", 0.1406, 0.1105, 0]]}}, "notes_on_the_results": {"notes": ["DFT reaches this structure both by itself and after a learned potential has taken the relaxation's first steps. No distortion of lower symmetry was looked for, except any that an order of spins or orbitals brings, so the crystal may be unstable against one.", "The crystal's relaxation moved far from the starting structure.", "No lower state came from starting with parallel or opposed spins."]}, "run_times": {"relaxation_and_ground_state": ["The learned potential PET-OMat, first guess at the structure, which DFT may not use (20 atoms): 8 s on 4 vCPUs (AMD EPYC).", "r²SCAN single point, 5 runs (20 atoms): from 24 s (81 k-points, light settings) to 37 s (32 k-points, spin-polarised) on 4 vCPUs (Intel Xeon), summing to 2.5 min.", "r²SCAN single point, 8 runs: from 6 s (20 atoms, 81 k-points, spin-polarised, light settings) to 39 s (40 atoms, 48 k-points, spin-polarised, light settings) on 16 vCPUs, summing to 2.5 min.", "r²SCAN relaxation, 4 runs (20 atoms): from 6 s (48 k-points, 2 steps) to 54 s (144 k-points, 14 steps) on 16 vCPUs, summing to 93 s.", "r²SCAN single point with band energies (20 atoms, 135 k-points, bands at 114 k-points): 34 s on 16 vCPUs (Intel Xeon).", "Together these used 84 vCPU-minutes."]}}